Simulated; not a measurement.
{"formula": "As2SeS2", "space_group": "P2_1/c", "property": "point defect", "of": {"defect": "Se on As's site", "site": ["As", "4e", 0.053, 0.1288, 0.2785]}, "method": {"name": "HSE06 supercell at one k-point, with the atoms held where r²SCAN+rVV10 left them after a search in PBEsol, and corrected for its size", "program": "VASP 6.6.1, with our DFT code for the band gap and the permittivities, and pydefect 0.10.1 for the correction", "known_error": "This sort of defect wasn't checked systematically, but donors' levels deeper than 0.1 eV were 0.3 eV from measured ones on average, and anion vacancies' 0.5 eV."}, "notes": ["Charges from +1 to −1 were calculated, in a supercell of 60 atoms whose images lie 9.5 Å apart. There, at one mean-value k-point, away from Γ, VASP relaxed twelve defect structures with PBEsol, and then, with r²SCAN+rVV10, the best at each charge that the defect held. A relaxation stops, often at its first step in the second functional, once it is predicted to gain under 4 meV more in the first or 8 meV in the second, and that gain is counted. One that runs out of steps may have up to 50 meV left. The size correction (after Kumagai and Oba) uses a static permittivity of 7.8 to 15.4 by axis. Of two sites it is on the one that is lowest at a charge of +1, by 0.25 eV in PBEsol. Its other charges were started only there, and on another site its levels may differ.", "Only the nearest neighbours are listed, so longer bonds may be left out.", "The remaining notes are on the crystal's structure and ground state.", "The gap in r²SCAN+rVV10 is typically 20 to 30% too narrow, by our tests."], "caution": "The crystal's structure or ground state is in some doubt; see the notes after the results.", "values": {"host_band_gap_eV": 1.79, "stable_charges": [1, -1], "further_charges_may_be_stable": true, "transition_levels": [{"charges": "+1/-1", "above_valence_band_eV": 1.07, "below_conduction_band_eV": 0.72}]}, "structure": {"cell": {"a": 4.483, "b": 9.458, "c": 11.921, "beta": 107.48}, "sites": [["As", "4e", 0.053, 0.1288, 0.2785], ["As", "4e", 0.2881, 0.673, 0.9833], ["Se", "4e", 0.1802, 0.0825, 0.6633], ["S", "4e", 0.0602, 0.7044, 0.5987], ["S", "4e", 0.3688, 0.6313, 0.3831]], "relaxed_in": "r²SCAN+rVV10", "starting_structure": "a calculated one from the Alexandria database"}, "ground_state": {"method": "r²SCAN+rVV10", "program": "our DFT code", "energy_above_hull_meV_per_atom": 20, "magnetic_order": "none"}, "notes_on_the_results": {"notes": ["VASP then ran HSE06 on three of the defect's structures and on the perfect cell, with the atoms held. Those are the states that were stable in r²SCAN or might become so, and the hybrid hasn't tested any other charge. The valence-band top is the perfect cell's highest level, moved by r²SCAN's step from its k-point to the true top, and the gap of 1.8 eV is HSE06's by our DFT code.", "As the Fermi level rises through the gap, the defect's charge goes from +1 to −1. (+1/−1) lies 1.07 eV above the valence-band top and 0.72 eV below the conduction-band bottom. It takes more than one electron at once, but there the charge 0 lies 0.00 eV higher, so near that a negative U isn't shown.", "Counting from the valence-band top, the study from r²SCAN+rVV10's energies, in the same gap, has (+1/0) at 1.01 eV; (0/−1) at 1.09 eV.", "At a charge of +1, it has 2 S at 2.20 to 2.24 Å and 1 Se at 2.71 Å, where As had 2 S at 2.26 to 2.31 Å and 1 Se at 2.45 Å, and lies 0.3 Å off the site, and one S and one Se have formed a bond of 2.55 Å. At a charge of −1, it has 2 S at 2.19 Å, where As had 2 S at 2.26 to 2.31 Å and 1 Se at 2.45 Å (of which 1 Se is now 3.35 Å away), and lies 0.6 Å off the site.", "The remaining notes are on the crystal's structure and ground state.", "The crystal lies 20 meV per atom above another structure of this formula, one from our own calculations in space group P2_1/c too but with its atoms arranged differently."]}, "run_times": {"this_property": ["Our DFT code, r²SCAN single point, 2 runs (20 atoms): 12 s (20 k-points) and 32 s (84 k-points) on 4 vCPUs (Intel Xeon 6975P-C).", "Our DFT code, r²SCAN single point with band energies, 2 runs (20 atoms, 20 k-points): 24 s (bands at 19 k-points) and 32 s (bands at 63 k-points) on 4 vCPUs.", "Our DFT code, r²SCAN single point with band energies (20 atoms, 48 k-points, bands at 4 k-points): 7 s on 16 vCPUs (AMD EPYC).", "Our DFT code, HSE06 single point with band energies (20 atoms, 45 k-points, bands at 2 k-points): 4.6 min on 32 vCPUs (AMD EPYC).", "Our DFT code, r²SCAN DFPT Γ-point phonons, permittivity and Born charges with their ground state (20 atoms, 48 k-points, further k-points of its own for the field's response): 8 s on one H100 GPU.", "pydefect, finite-size charge corrections, 13 runs: 2 to 4 s each on 4 vCPUs, summing to 28 s.", "Its runs, timed or not, include those on the perfect crystal, and the semilocal search for the defect's structures."]}}